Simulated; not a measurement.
{"series": "ZrO2 with 2 X on cation sites and 2 Ta on cation sites, in a cell of 32 formula units, stress-free", "what_changes": "the element X", "about": "These values are gathered from the members' own records, and the series may have further members that aren't given here. A pair of members is compared in the methods that have both. The methods disagree on it if two put it in opposite orders, each by more than any stated margin, and it's otherwise too close to tell if one is within that margin. Signs are counted likewise. A percentage is null where the mean size is within the margin. Agreement between methods doesn't show that they're right.", "quantities": [{"quantity": "the monoclinic (P2₁/c) phase's energy over the polar phase's, in meV per formula unit", "methods_and_checks": ["DFT, from structures that the learned potential PET-MAD proposed. Each semilocal functional has its own relaxations, and any other method is a single point on those of r²SCAN+rVV10. The nearest checks against measurements follow, for r²SCAN+rVV10. The tetragonal phase's energy over the monoclinic's at 0 K, against the heats of that change in hot HfO2 and ZrO2: 28% too high on 2 values (mark 30%); the change is 98% off. This missed our marks. Whether the dopants with which one lab found a high remanent polarisation (Y, La, Sr, Ba, Nd, Sm and Er) favour polar over monoclinic HfO2, at 6.25%, more than those with a low one (Al, Ga, In, Mg, Co and Ni): 42 of 42 pairs go the right way. This met our marks. The order within either group wasn't tested. Which way HfO2's phases move with more Y, Sr, Ba, Mg or Ce, against experiment: 5 of 6 go the right way. This met our marks. The wrong one is Mg's."], "members": [{"member": "Al", "r²SCAN+rVV10": -34.7, "r²SCAN": -49.5, "PBEsol": -51.9, "LDA": -40.4, "HSE06": -62.7}, {"member": "Ga", "r²SCAN+rVV10": -31.1, "r²SCAN": -46.4, "PBEsol": -48.4, "LDA": -36.6, "HSE06": -59.2}, {"member": "In", "r²SCAN+rVV10": -28.1, "r²SCAN": -43.9, "PBEsol": -45.7, "LDA": -32.8, "HSE06": -55.4}, {"member": "Sc", "r²SCAN+rVV10": -35.4, "r²SCAN": -51.3, "PBEsol": -53.8, "LDA": -41.0, "HSE06": -62.8}, {"member": "Y", "r²SCAN+rVV10": -28.4, "r²SCAN": -44.2, "PBEsol": -46.9, "LDA": -33.8, "HSE06": -55.5}, {"member": "La", "r²SCAN+rVV10": -16.2, "r²SCAN": -32.0, "PBEsol": -34.5, "LDA": -20.6, "HSE06": -41.9}, {"member": "Gd", "r²SCAN+rVV10": -25.8, "r²SCAN": -41.5, "PBEsol": -44.5, "LDA": -31.4, "HSE06": -52.5}, {"member": "Lu", "r²SCAN+rVV10": -31.3, "r²SCAN": -47.2, "PBEsol": -49.7, "LDA": -37.0, "HSE06": -58.1}], "agreement": {"margin": 2.0, "all methods": {"on_each_member's_sign": {"agree": 8, "disagree": 0}, "on_each_pair's_order": {"agree": 23, "disagree": 0, "too_close_to_tell": 5}}, "r²SCAN against r²SCAN+rVV10": {"on_each_member's_sign": {"agree": 8, "disagree": 0}, "on_each_pair's_order": {"agree": 25, "disagree": 0, "too_close_to_tell": 3}, "mean_difference": -15.6, "mean_absolute_difference_as_percent_of_the_mean_size": 54.1, "mean_absolute_difference_in_changes_between_members_as_percent_of_their_mean_size": 5.8}, "PBEsol against r²SCAN+rVV10": {"on_each_member's_sign": {"agree": 8, "disagree": 0}, "on_each_pair's_order": {"agree": 23, "disagree": 0, "too_close_to_tell": 5}, "mean_difference": -18.1, "mean_absolute_difference_as_percent_of_the_mean_size": 62.5, "mean_absolute_difference_in_changes_between_members_as_percent_of_their_mean_size": 9.9}, "LDA against r²SCAN+rVV10": {"on_each_member's_sign": {"agree": 8, "disagree": 0}, "on_each_pair's_order": {"agree": 24, "disagree": 0, "too_close_to_tell": 4}, "mean_difference": -5.32, "mean_absolute_difference_as_percent_of_the_mean_size": 18.4, "mean_absolute_difference_in_changes_between_members_as_percent_of_their_mean_size": 7.7}, "HSE06 against r²SCAN+rVV10": {"on_each_member's_sign": {"agree": 8, "disagree": 0}, "on_each_pair's_order": {"agree": 25, "disagree": 0, "too_close_to_tell": 3}, "mean_difference": -27.1, "mean_absolute_difference_as_percent_of_the_mean_size": 94.0, "mean_absolute_difference_in_changes_between_members_as_percent_of_their_mean_size": 13.2}}}, {"quantity": "the tetragonal (P4₂/nmc) phase's energy over the polar phase's, in meV per formula unit", "methods_and_checks": ["DFT, from structures that the learned potential PET-MAD proposed. Each semilocal functional has its own relaxations, and any other method is a single point on those of r²SCAN+rVV10. The nearest checks against measurements follow, for r²SCAN+rVV10. The tetragonal phase's energy over the monoclinic's at 0 K, against the heats of that change in hot HfO2 and ZrO2: 28% too high on 2 values (mark 30%); the change is 98% off. This missed our marks. Whether the dopants with which one lab found a high remanent polarisation (Y, La, Sr, Ba, Nd, Sm and Er) favour polar over monoclinic HfO2, at 6.25%, more than those with a low one (Al, Ga, In, Mg, Co and Ni): 42 of 42 pairs go the right way. This met our marks. The order within either group wasn't tested. Which way HfO2's phases move with more Y, Sr, Ba, Mg or Ce, against experiment: 5 of 6 go the right way. This met our marks. The wrong one is Mg's."], "members": [{"member": "Al", "r²SCAN+rVV10": -0.9, "r²SCAN": -2.2, "PBEsol": 5.2, "LDA": -3.5, "HSE06": -0.5}, {"member": "Ga", "r²SCAN+rVV10": 1.0, "r²SCAN": 1.2, "PBEsol": 4.4, "LDA": -7.1, "HSE06": 3.4}, {"member": "In", "r²SCAN+rVV10": 32.4, "r²SCAN": 33.5, "PBEsol": 31.6, "LDA": 21.9, "HSE06": 34.7}, {"member": "Sc", "r²SCAN+rVV10": 33.3, "r²SCAN": 35.0, "PBEsol": 32.7, "LDA": 20.9, "HSE06": 36.4}, {"member": "Y", "r²SCAN+rVV10": 16.9, "r²SCAN": 19.5, "PBEsol": 17.7, "LDA": 2.9, "HSE06": 21.6}, {"member": "La", "r²SCAN+rVV10": 7.6, "r²SCAN": 9.5, "PBEsol": 8.0, "LDA": -5.8, "HSE06": 12.1}, {"member": "Gd", "r²SCAN+rVV10": 14.1, "r²SCAN": 16.4, "PBEsol": 14.9, "LDA": 0.5, "HSE06": 18.2}, {"member": "Lu", "r²SCAN+rVV10": 24.0, "r²SCAN": 26.3, "PBEsol": 24.5, "LDA": 10.7, "HSE06": 27.0}], "agreement": {"margin": 2.0, "all methods": {"on_each_member's_sign": {"agree": 4, "disagree": 3, "too_close_to_tell": 1}, "on_each_pair's_order": {"agree": 24, "disagree": 2, "too_close_to_tell": 2}}, "r²SCAN against r²SCAN+rVV10": {"on_each_member's_sign": {"agree": 6, "disagree": 0, "too_close_to_tell": 2}, "on_each_pair's_order": {"agree": 26, "disagree": 0, "too_close_to_tell": 2}, "mean_difference": 1.35, "mean_absolute_difference_as_percent_of_the_mean_size": 10.3, "mean_absolute_difference_in_changes_between_members_as_percent_of_their_mean_size": 9.3}, "PBEsol against r²SCAN+rVV10": {"on_each_member's_sign": {"agree": 6, "disagree": 0, "too_close_to_tell": 2}, "on_each_pair's_order": {"agree": 26, "disagree": 0, "too_close_to_tell": 2}, "mean_difference": 1.33, "mean_absolute_difference_as_percent_of_the_mean_size": 10.3, "mean_absolute_difference_in_changes_between_members_as_percent_of_their_mean_size": 15.6}, "LDA against r²SCAN+rVV10": {"on_each_member's_sign": {"agree": 4, "disagree": 1, "too_close_to_tell": 3}, "on_each_pair's_order": {"agree": 24, "disagree": 1, "too_close_to_tell": 3}, "mean_difference": -11.0, "mean_absolute_difference_as_percent_of_the_mean_size": 67.5, "mean_absolute_difference_in_changes_between_members_as_percent_of_their_mean_size": 26.1}, "HSE06 against r²SCAN+rVV10": {"on_each_member's_sign": {"agree": 6, "disagree": 0, "too_close_to_tell": 2}, "on_each_pair's_order": {"agree": 26, "disagree": 0, "too_close_to_tell": 2}, "mean_difference": 3.06, "mean_absolute_difference_as_percent_of_the_mean_size": 18.8, "mean_absolute_difference_in_changes_between_members_as_percent_of_their_mean_size": 10.3}}}, {"quantity": "the polar phase's gap, in eV", "methods_and_checks": ["DFT, from structures that the learned potential PET-MAD proposed. Each semilocal functional has its own relaxations, and any other method is a single point on those of r²SCAN+rVV10. The gap counts a defect's level. The nearest checks against measurements follow. The HSE06 gap, against a film of Hf0.5Zr0.5O2: 6% too high on 1 value (mark 10%). This met our marks."], "members": [{"member": "Al", "r²SCAN+rVV10": 4.17, "r²SCAN": 4.18, "PBEsol": 3.68, "LDA": 3.67, "HSE06": 5.3}, {"member": "Ga", "r²SCAN+rVV10": 4.2, "r²SCAN": 4.22, "PBEsol": 3.69, "LDA": 3.68, "HSE06": 5.33}, {"member": "In", "r²SCAN+rVV10": 4.17, "r²SCAN": 4.18, "PBEsol": 3.66, "LDA": 3.66, "HSE06": 5.29}, {"member": "Sc", "r²SCAN+rVV10": 4.15, "r²SCAN": 4.17, "PBEsol": 3.65, "LDA": 3.64, "HSE06": 5.27}, {"member": "Y", "r²SCAN+rVV10": 4.15, "r²SCAN": 4.16, "PBEsol": 3.64, "LDA": 3.65, "HSE06": 5.27}, {"member": "La", "r²SCAN+rVV10": 4.11, "r²SCAN": 4.12, "PBEsol": 3.6, "LDA": 3.59, "HSE06": 5.22}, {"member": "Gd", "r²SCAN+rVV10": 4.15, "r²SCAN": 4.16, "PBEsol": 3.64, "LDA": 3.65, "HSE06": 5.27}, {"member": "Lu", "r²SCAN+rVV10": 4.14, "r²SCAN": 4.15, "PBEsol": 3.63, "LDA": 3.63, "HSE06": 5.27}], "agreement": {"margin": 0.03, "all methods": {"on_each_member's_sign": {"agree": 8, "disagree": 0}, "on_each_pair's_order": {"agree": 8, "disagree": 0, "too_close_to_tell": 20}}, "r²SCAN against r²SCAN+rVV10": {"on_each_member's_sign": {"agree": 8, "disagree": 0}, "on_each_pair's_order": {"agree": 10, "disagree": 0, "too_close_to_tell": 18}, "mean_difference": 0.0125, "mean_absolute_difference_as_percent_of_the_mean_size": 0.3, "mean_absolute_difference_in_changes_between_members_as_percent_of_their_mean_size": null}, "PBEsol against r²SCAN+rVV10": {"on_each_member's_sign": {"agree": 8, "disagree": 0}, "on_each_pair's_order": {"agree": 10, "disagree": 0, "too_close_to_tell": 18}, "mean_difference": -0.506, "mean_absolute_difference_as_percent_of_the_mean_size": 12.2, "mean_absolute_difference_in_changes_between_members_as_percent_of_their_mean_size": null}, "LDA against r²SCAN+rVV10": {"on_each_member's_sign": {"agree": 8, "disagree": 0}, "on_each_pair's_order": {"agree": 8, "disagree": 0, "too_close_to_tell": 20}, "mean_difference": -0.509, "mean_absolute_difference_as_percent_of_the_mean_size": 12.2, "mean_absolute_difference_in_changes_between_members_as_percent_of_their_mean_size": null}, "HSE06 against r²SCAN+rVV10": {"on_each_member's_sign": {"agree": 8, "disagree": 0}, "on_each_pair's_order": {"agree": 10, "disagree": 0, "too_close_to_tell": 18}, "mean_difference": 1.12, "mean_absolute_difference_as_percent_of_the_mean_size": 27.0, "mean_absolute_difference_in_changes_between_members_as_percent_of_their_mean_size": null}}}, {"quantity": "the barrier to uniform reversal by the tetragonal structure, in meV per formula unit", "methods_and_checks": ["DFT, from structures that the learned potential PET-MAD proposed. Each semilocal functional has its own relaxations, and any other method is a single point on those of r²SCAN+rVV10. A barrier is its top over the starting state, so it leaves out the larger climb from any lower structure on the way. Barriers have no measured values. The nearest checks against measurements follow, for r²SCAN+rVV10. The steepest slope of a uniform reversal's energy against its polarisation, on the route where it's least, against the coercive fields along c of (111) HfO2 films with Ce, Y or Zr: 7.7 times as large on 5 values (mark 50%). This missed our marks. Films switch by nuclei and moving walls."], "members": [{"member": "Al", "r²SCAN+rVV10": 27.2, "r²SCAN": 24.0, "PBEsol": 29.7, "LDA": 28.0, "HSE06": 24.4}, {"member": "Ga", "r²SCAN+rVV10": 23.7, "r²SCAN": 21.7, "PBEsol": 24.5, "LDA": 24.8, "HSE06": 21.1}, {"member": "In", "r²SCAN+rVV10": 42.7, "r²SCAN": 40.8, "PBEsol": 41.7, "LDA": 40.0, "HSE06": 41.2}, {"member": "Sc", "r²SCAN+rVV10": 45.7, "r²SCAN": 44.2, "PBEsol": 45.2, "LDA": 42.4, "HSE06": 44.6}, {"member": "Y", "r²SCAN+rVV10": 35.4, "r²SCAN": 33.7, "PBEsol": 35.2, "LDA": 32.9, "HSE06": 34.4}, {"member": "La", "note": "Its own record lists a doubt. The free path reaches the same state as the route by the tetragonal structure over a lower top whose rows are also in step, so that band's barrier may be only an upper bound. The rest of the free path needn't be uniform, though.", "r²SCAN": 26.5, "PBEsol": 28.4, "LDA": 26.3, "HSE06": 27.3}, {"member": "Gd", "note": "Its own record lists a doubt. The free path reaches the same state as the route by the tetragonal structure over a lower top whose rows are also in step, so that band's barrier may be only an upper bound. The rest of the free path needn't be uniform, though.", "r²SCAN": 31.8, "PBEsol": 33.5, "LDA": 31.2, "HSE06": 32.1}, {"member": "Lu", "note": "Its own record lists a doubt. The free path reaches the same state as the route by the tetragonal structure over a lower top whose rows are also in step, so that band's barrier may be only an upper bound. The rest of the free path needn't be uniform, though.", "r²SCAN": 40.9, "PBEsol": 41.2, "LDA": 37.5, "HSE06": 40.0}]}, {"quantity": "the barrier to uniform reversal across the cation planes, in meV per formula unit", "methods_and_checks": ["DFT, from structures that the learned potential PET-MAD proposed. Each semilocal functional has its own relaxations, and any other method is a single point on those of r²SCAN+rVV10. A barrier is its top over the starting state, so it leaves out the larger climb from any lower structure on the way. Barriers have no measured values. The nearest checks against measurements follow, for r²SCAN+rVV10. The steepest slope of a uniform reversal's energy against its polarisation, on the route where it's least, against the coercive fields along c of (111) HfO2 films with Ce, Y or Zr: 7.7 times as large on 5 values (mark 50%). This missed our marks. Films switch by nuclei and moving walls."], "members": [{"member": "Al", "r²SCAN+rVV10": 126.3, "r²SCAN": 141.4, "PBEsol": 128.2, "LDA": 122.8, "HSE06": 160.4}, {"member": "Ga", "r²SCAN+rVV10": 123.5, "r²SCAN": 138.1, "PBEsol": 127.4, "LDA": 123.2, "HSE06": 158.7}, {"member": "In", "r²SCAN+rVV10": 126.8, "r²SCAN": 139.3, "PBEsol": 131.8, "LDA": 128.4, "HSE06": 159.8}, {"member": "Sc", "r²SCAN+rVV10": 126.5, "r²SCAN": 138.5, "PBEsol": 131.0, "LDA": 128.0, "HSE06": 159.2}, {"member": "Y", "r²SCAN+rVV10": 126.5, "r²SCAN": 138.7, "PBEsol": 131.6, "LDA": 128.8, "HSE06": 159.7}, {"member": "La", "r²SCAN+rVV10": 118.8, "r²SCAN": 130.3, "PBEsol": 122.8, "LDA": 121.0, "HSE06": 150.3}, {"member": "Gd", "r²SCAN+rVV10": 123.7, "r²SCAN": 136.0, "PBEsol": 128.8, "LDA": 126.2, "HSE06": 156.7}, {"member": "Lu", "r²SCAN+rVV10": 128.7, "r²SCAN": 141.0, "PBEsol": 134.0, "LDA": 131.1, "HSE06": 161.6}], "agreement": {"margin": 2.0, "all methods": {"on_each_member's_sign": {"agree": 8, "disagree": 0}, "on_each_pair's_order": {"agree": 11, "disagree": 5, "too_close_to_tell": 12}}, "r²SCAN against r²SCAN+rVV10": {"on_each_member's_sign": {"agree": 8, "disagree": 0}, "on_each_pair's_order": {"agree": 16, "disagree": 0, "too_close_to_tell": 12}, "mean_difference": 12.8, "mean_absolute_difference_as_percent_of_the_mean_size": 10.2, "mean_absolute_difference_in_changes_between_members_as_percent_of_their_mean_size": 41.4}, "PBEsol against r²SCAN+rVV10": {"on_each_member's_sign": {"agree": 8, "disagree": 0}, "on_each_pair's_order": {"agree": 18, "disagree": 0, "too_close_to_tell": 10}, "mean_difference": 4.35, "mean_absolute_difference_as_percent_of_the_mean_size": 3.5, "mean_absolute_difference_in_changes_between_members_as_percent_of_their_mean_size": 35.6}, "LDA against r²SCAN+rVV10": {"on_each_member's_sign": {"agree": 8, "disagree": 0}, "on_each_pair's_order": {"agree": 16, "disagree": 1, "too_close_to_tell": 11}, "mean_difference": 1.09, "mean_absolute_difference_as_percent_of_the_mean_size": 1.6, "mean_absolute_difference_in_changes_between_members_as_percent_of_their_mean_size": 62.0}, "HSE06 against r²SCAN+rVV10": {"on_each_member's_sign": {"agree": 8, "disagree": 0}, "on_each_pair's_order": {"agree": 14, "disagree": 0, "too_close_to_tell": 14}, "mean_difference": 33.2, "mean_absolute_difference_as_percent_of_the_mean_size": 26.5, "mean_absolute_difference_in_changes_between_members_as_percent_of_their_mean_size": 35.8}}}, {"quantity": "the barrier on the lowest free path found, in meV per formula unit", "methods_and_checks": ["DFT, from structures that the learned potential PET-MAD proposed. Each semilocal functional has its own relaxations, and any other method is a single point on those of r²SCAN+rVV10. A barrier is its top over the starting state, so it leaves out the larger climb from any lower structure on the way. On a free path the rows of atoms needn't reverse in step, so its barrier depends on the cell's size. The main method is r²SCAN+rVV10. The other methods have only the saddle that is highest in the main one. Barriers have no measured values. The nearest checks against measurements follow, for r²SCAN+rVV10. The steepest slope of a uniform reversal's energy against its polarisation, on the route where it's least, against the coercive fields along c of (111) HfO2 films with Ce, Y or Zr: 7.7 times as large on 5 values (mark 50%). This missed our marks. Films switch by nuclei and moving walls."], "members": [{"member": "Al", "note": "Its own record lists a doubt. The structure found as the free path's top lies no higher than an end of its path in HSE06 (6.9 meV per formula unit), so it's no top there, and isn't given as a barrier. The free path's top lies at 1.25 eV a cell in PET-MAD and 0.34 in r²SCAN+rVV10, where an atom has moved 0.60 Å from the path. So the search is a poor guide here, and it wasn't tested that this saddle still joins the two states.", "r²SCAN+rVV10": 10.7, "r²SCAN": 6.8, "PBEsol": 14.4, "LDA": 13.3}, {"member": "Ga", "r²SCAN+rVV10": 17.5, "r²SCAN": 12.3, "PBEsol": 20.7, "LDA": 18.9, "HSE06": 12.4}, {"member": "In", "r²SCAN+rVV10": 38.8, "r²SCAN": 36.8, "PBEsol": 37.9, "LDA": 35.2, "HSE06": 37.1}, {"member": "Sc", "r²SCAN+rVV10": 41.6, "r²SCAN": 40.0, "PBEsol": 41.2, "LDA": 38.4, "HSE06": 40.2}, {"member": "Y", "r²SCAN+rVV10": 31.6, "r²SCAN": 30.3, "PBEsol": 31.7, "LDA": 28.5, "HSE06": 30.7}, {"member": "La", "note": "Its rows are in step at its top.", "r²SCAN+rVV10": 23.3, "r²SCAN": 20.7, "PBEsol": 23.2, "LDA": 20.4, "HSE06": 22.1}, {"member": "Gd", "note": "Its rows are in step at its top.", "r²SCAN+rVV10": 29.3, "r²SCAN": 27.8, "PBEsol": 29.5, "LDA": 26.5, "HSE06": 27.9}, {"member": "Lu", "note": "Its rows are in step at its top.", "r²SCAN+rVV10": 36.8, "r²SCAN": 35.4, "PBEsol": 36.5, "LDA": 33.7, "HSE06": 34.8}], "agreement": {"margin": 2.0, "all methods": {"on_each_member's_sign": {"agree": 8, "disagree": 0}, "on_each_pair's_order": {"agree": 25, "disagree": 0, "too_close_to_tell": 3}}, "r²SCAN against r²SCAN+rVV10": {"on_each_member's_sign": {"agree": 8, "disagree": 0}, "on_each_pair's_order": {"agree": 27, "disagree": 0, "too_close_to_tell": 1}, "mean_difference": -2.44, "mean_absolute_difference_as_percent_of_the_mean_size": 8.5, "mean_absolute_difference_in_changes_between_members_as_percent_of_their_mean_size": 11.9}, "PBEsol against r²SCAN+rVV10": {"on_each_member's_sign": {"agree": 8, "disagree": 0}, "on_each_pair's_order": {"agree": 27, "disagree": 0, "too_close_to_tell": 1}, "mean_difference": 0.688, "mean_absolute_difference_as_percent_of_the_mean_size": 3.9, "mean_absolute_difference_in_changes_between_members_as_percent_of_their_mean_size": 14.2}, "LDA against r²SCAN+rVV10": {"on_each_member's_sign": {"agree": 8, "disagree": 0}, "on_each_pair's_order": {"agree": 25, "disagree": 0, "too_close_to_tell": 3}, "mean_difference": -1.84, "mean_absolute_difference_as_percent_of_the_mean_size": 9.9, "mean_absolute_difference_in_changes_between_members_as_percent_of_their_mean_size": 18.5}, "HSE06 against r²SCAN+rVV10": {"on_each_member's_sign": {"agree": 7, "disagree": 0}, "on_each_pair's_order": {"agree": 20, "disagree": 0, "too_close_to_tell": 1}, "mean_difference": -1.96, "mean_absolute_difference_as_percent_of_the_mean_size": 6.3, "mean_absolute_difference_in_changes_between_members_as_percent_of_their_mean_size": 13.1}}}, {"quantity": "the polarisation that reverses by the tetragonal structure, in μC/cm²", "methods_and_checks": ["DFT, from structures that the learned potential PET-MAD proposed. Each semilocal functional has its own relaxations, and any other method is a single point on those of r²SCAN+rVV10. The nearest checks against measurements follow, for r²SCAN+rVV10. The polarisation by the tetragonal route, against spontaneous ones inferred from Y-doped HfO2 films: 12% off on 3 values (mark 20%). This met our marks. That polarisation, against √3 times the remanent one of (111) HfO2 films with Ce, Y or Zr: 2.1 times as large on 5 values (mark 20%); the changes are 46% off; 2 of 2 go the right way. This missed our marks. A remanent value counts only the part of a film that is polar and switches."], "members": [{"member": "Al", "r²SCAN+rVV10": 47.5, "r²SCAN": 44.4, "PBEsol": 48.7, "LDA": 51.8}, {"member": "Ga", "r²SCAN+rVV10": 48.6, "r²SCAN": 45.7, "PBEsol": 49.6, "LDA": 52.4}, {"member": "In", "r²SCAN+rVV10": 53.4, "r²SCAN": 51.1, "PBEsol": 54.0, "LDA": 56.2}, {"member": "Sc", "r²SCAN+rVV10": 53.9, "r²SCAN": 51.8, "PBEsol": 54.7, "LDA": 56.9}, {"member": "Y", "r²SCAN+rVV10": 52.9, "r²SCAN": 50.8, "PBEsol": 53.7, "LDA": 55.8}, {"member": "La", "r²SCAN+rVV10": 51.3, "r²SCAN": 48.9, "PBEsol": 51.9, "LDA": 53.9}, {"member": "Gd", "r²SCAN+rVV10": 52.9, "r²SCAN": 50.6, "PBEsol": 53.5, "LDA": 55.6}, {"member": "Lu", "r²SCAN+rVV10": 53.5, "r²SCAN": 51.4, "PBEsol": 54.3, "LDA": 56.4}], "agreement": {"margin": 0.3, "all methods": {"on_each_member's_sign": {"agree": 8, "disagree": 0}, "on_each_pair's_order": {"agree": 25, "disagree": 0, "too_close_to_tell": 3}}, "r²SCAN against r²SCAN+rVV10": {"on_each_member's_sign": {"agree": 8, "disagree": 0}, "on_each_pair's_order": {"agree": 25, "disagree": 0, "too_close_to_tell": 3}, "mean_difference": -2.41, "mean_absolute_difference_as_percent_of_the_mean_size": 4.7, "mean_absolute_difference_in_changes_between_members_as_percent_of_their_mean_size": 15.7}, "PBEsol against r²SCAN+rVV10": {"on_each_member's_sign": {"agree": 8, "disagree": 0}, "on_each_pair's_order": {"agree": 25, "disagree": 0, "too_close_to_tell": 3}, "mean_difference": 0.8, "mean_absolute_difference_as_percent_of_the_mean_size": 1.5, "mean_absolute_difference_in_changes_between_members_as_percent_of_their_mean_size": 9.0}, "LDA against r²SCAN+rVV10": {"on_each_member's_sign": {"agree": 8, "disagree": 0}, "on_each_pair's_order": {"agree": 26, "disagree": 0, "too_close_to_tell": 2}, "mean_difference": 3.12, "mean_absolute_difference_as_percent_of_the_mean_size": 6.0, "mean_absolute_difference_in_changes_between_members_as_percent_of_their_mean_size": 23.8}}}, {"quantity": "the polarisation that reverses across the cation planes, in μC/cm²", "methods_and_checks": ["DFT, from structures that the learned potential PET-MAD proposed. Each semilocal functional has its own relaxations, and any other method is a single point on those of r²SCAN+rVV10. The nearest checks against measurements follow, for r²SCAN+rVV10. The polarisation by the tetragonal route, against spontaneous ones inferred from Y-doped HfO2 films: 12% off on 3 values (mark 20%). This met our marks. That polarisation, against √3 times the remanent one of (111) HfO2 films with Ce, Y or Zr: 2.1 times as large on 5 values (mark 20%); the changes are 46% off; 2 of 2 go the right way. This missed our marks. A remanent value counts only the part of a film that is polar and switches."], "members": [{"member": "Al", "r²SCAN+rVV10": 74.7, "r²SCAN": 78.5, "PBEsol": 73.6, "LDA": 72.3}, {"member": "Ga", "r²SCAN+rVV10": 72.7, "r²SCAN": 75.4, "PBEsol": 72.1, "LDA": 71.0}, {"member": "In", "r²SCAN+rVV10": 67.0, "r²SCAN": 68.7, "PBEsol": 66.9, "LDA": 66.5}, {"member": "Sc", "r²SCAN+rVV10": 67.0, "r²SCAN": 68.5, "PBEsol": 66.8, "LDA": 66.5}, {"member": "Y", "r²SCAN+rVV10": 66.8, "r²SCAN": 68.3, "PBEsol": 66.6, "LDA": 66.4}, {"member": "La", "r²SCAN+rVV10": 67.2, "r²SCAN": 68.9, "PBEsol": 67.3, "LDA": 67.1}, {"member": "Gd", "r²SCAN+rVV10": 66.5, "r²SCAN": 68.1, "PBEsol": 66.4, "LDA": 66.2}, {"member": "Lu", "r²SCAN+rVV10": 66.6, "r²SCAN": 68.1, "PBEsol": 66.4, "LDA": 66.2}], "agreement": {"margin": 0.3, "all methods": {"on_each_member's_sign": {"agree": 8, "disagree": 0}, "on_each_pair's_order": {"agree": 16, "disagree": 0, "too_close_to_tell": 12}}, "r²SCAN against r²SCAN+rVV10": {"on_each_member's_sign": {"agree": 8, "disagree": 0}, "on_each_pair's_order": {"agree": 20, "disagree": 0, "too_close_to_tell": 8}, "mean_difference": 2.0, "mean_absolute_difference_as_percent_of_the_mean_size": 2.9, "mean_absolute_difference_in_changes_between_members_as_percent_of_their_mean_size": 25.6}, "PBEsol against r²SCAN+rVV10": {"on_each_member's_sign": {"agree": 8, "disagree": 0}, "on_each_pair's_order": {"agree": 20, "disagree": 0, "too_close_to_tell": 8}, "mean_difference": -0.3, "mean_absolute_difference_as_percent_of_the_mean_size": 0.5, "mean_absolute_difference_in_changes_between_members_as_percent_of_their_mean_size": 12.6}, "LDA against r²SCAN+rVV10": {"on_each_member's_sign": {"agree": 8, "disagree": 0}, "on_each_pair's_order": {"agree": 16, "disagree": 0, "too_close_to_tell": 12}, "mean_difference": -0.787, "mean_absolute_difference_as_percent_of_the_mean_size": 1.1, "mean_absolute_difference_in_changes_between_members_as_percent_of_their_mean_size": 26.4}}}]}